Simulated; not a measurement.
{"formula": "ScHf4In5", "space_group": "P4/mmm", "property": "relaxed structure and formation energy", "method": {"name": "r²SCAN", "program": "dft", "known_error": "On alloys and other crystals with few anions or none in our tests, it missed measured formation enthalpies by 0.05 eV per atom and volumes by 1.5% on average. Its competing phases and elements may have used any of our builds. Put on one zero, their energies agreed within 0.13 meV per atom in nine of ten, but about one magnetic run in fifty ended in another state."}, "notes": ["A learned potential took the relaxation's first steps, and DFT finished it. No distortion of lower symmetry was looked for, except any that an order of spins or orbitals brings, so the crystal may be unstable against one.", "The values with spin–orbit coupling rest on a further run, with no atom moved and the spins started along c. All the others leave it out.", "The hull is built from a list of measured and predicted phases of these elements, in the same method. Most of those were relaxed by a learned potential and then loosely by DFT, which in a few left the potential's cell as it was.", "In our tests the cohesive energies of 22 transition metals missed by 0.4 eV per atom on average, and a compound carries its elements' errors in proportion.", "The states at the Fermi level are averaged over about 0.1 eV.", "A label such as Hf1 counts that element's sites, in the structure's order.", "The formation energy is relative to hcp Sc (ferromagnetic in r²SCAN, unlike the real metal; the moments lower that metal by about 40 meV per Sc atom), hcp Hf and tetragonal In.", "Our list of phases has no other structure of this formula, so none was compared.", "r²SCAN can give a metal moments that are too large, or that the real one lacks, and can choose the wrong order."], "caution": "Some of these results are doubtful; see the notes after them.", "structure": {"cell": {"a": 3.112, "c": 22.193}, "sites": [["Sc", "1a", 0, 0, 0], ["Hf", "2g", 0, 0, 0.2013], ["Hf", "2g", 0, 0, 0.4001], ["In", "1d", 0.5, 0.5, 0.5], ["In", "2h", 0.5, 0.5, 0.101], ["In", "2h", 0.5, 0.5, 0.3007]], "relaxed_in": "r²SCAN", "before_relaxation": {"source": "a calculated one from the Alexandria database", "space_group": "P4/mmm", "cell": {"a": 3.13, "c": 22.21}, "sites": [["Sc", "1a", 0, 0, 0], ["Hf", "2g", 0, 0, 0.2015], ["Hf", "2g", 0, 0, 0.4001], ["In", "1d", 0.5, 0.5, 0.5], ["In", "2h", 0.5, 0.5, 0.1009], ["In", "2h", 0.5, 0.5, 0.3008]]}}, "values": {"formation_energy_eV_per_atom": -0.317, "energy_above_hull_meV_per_atom": 0, "cohesive_energy_eV_per_atom": 4.46, "band_gap_eV": 0.0, "states_at_fermi_level_per_eV_per_atom": 0.54, "unenhanced_sommerfeld_coefficient_mJ_per_K2_per_mol_of_atoms": 1.27, "density_g_per_cm3": 10.3, "volume_Å3_per_atom": 21.49, "magnetic_order": "ferromagnetic", "kind_of_order_is_decided_in_this_method": false, "net_moment_μB_per_formula_unit": 0.58, "formation_energy_with_spin_orbit_eV_per_atom": -0.319, "band_gap_with_spin_orbit_eV": 0.0, "states_at_fermi_level_with_spin_orbit_per_eV_per_atom": 0.54, "dimensions_of_bonding": 3, "is_polar": false, "nearest_neighbours_Å": {"Hf–Hf": 3.11, "In–In": 3.11, "Sc–Sc": 3.11}, "neighbours": {"Sc": "4 Sc at 3.11 Å and 8 In at 3.14 Å [cuboctahedron]", "Hf1": "4 Hf at 3.11 Å and 8 In (4 at 3.12 and 4 at 3.13 Å) [cuboctahedron]", "Hf2": "4 Hf at 3.11 Å and 8 In at 3.12 Å [cuboctahedron]", "In1": "4 In at 3.11 Å and 8 Hf at 3.12 Å [cuboctahedron]", "In2": "4 In at 3.11 Å, 4 Hf at 3.13 Å and 4 Sc at 3.14 Å [cuboctahedron]", "In3": "4 In at 3.11 Å and 8 Hf at 3.12 Å [cuboctahedron]"}, "lowest_mixture_of_other_formulas": [{"formula": "HfIn", "space_group": "P4/mmm", "share_of_atoms": 0.8, "formation_energy_eV_per_atom": -0.257, "structure_is_by_analogy": true}, {"formula": "ScIn", "space_group": "P4/mmm", "share_of_atoms": 0.2, "formation_energy_eV_per_atom": -0.556, "structure_is_from": "the Materials Project"}], "energy_above_that_mixture_meV_per_atom": 0}, "notes_on_the_results": {"notes": ["Another state ties with parallel spins, which are shown by convention.", "The magnetic order is undecided, since the lowest states are too close to rank with confidence."]}, "run_times": {"relaxation_and_ground_state": ["The learned potential PET-MAD, first guess at the structure, which DFT may not use (10 atoms): 9 s on 4 vCPUs (AMD EPYC).", "r²SCAN single point, 7 runs (10 atoms): from 7 s (200 k-points, light settings) to 26 s (324 k-points, spin-polarised, light settings) on 4 vCPUs (AMD EPYC), summing to 1.7 min.", "r²SCAN single point, 9 runs (spin-polarised): from 14 s (10 atoms, 484 k-points) to 1.7 min (40 atoms, 64 k-points, light settings) on 16 vCPUs (AMD EPYC), summing to 6.0 min.", "r²SCAN relaxation (10 atoms, 196 k-points, spin-polarised, 5 steps): 19 s on 16 vCPUs (AMD EPYC).", "r²SCAN single point, 2 runs (20 atoms, spin-polarised, light settings): 35 s (100 k-points) and 42 s (121 k-points) on 16 vCPUs (AMD EPYC).", "r²SCAN single point with band energies (10 atoms, 484 k-points, bands at 120 k-points, spin-polarised): 20 s on 16 vCPUs (AMD EPYC).", "r²SCAN single point with density of states (10 atoms, 98 k-points, 784-point k-mesh for the density of states, spin-polarised): 14 s on 16 vCPUs (AMD EPYC).", "r²SCAN+SOC single point with density of states (10 atoms, 98 k-points, 784-point k-mesh for the density of states): 43 s on 16 vCPUs (AMD EPYC).", "Together these used 2.5 vCPU-hours."]}}